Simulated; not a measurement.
{"formula": "RbBa2P5O15", "space_group": "Pc", "property": "the band gap as a Kohn–Sham gap plus an explicit derivative discontinuity", "method": {"name": "the GLLB-SC potential, starting from the crystal as relaxed in r²SCAN", "program": "GPAW 26.7.0", "run_in": "GLLB-SC", "in_general": "Kuisma and colleagues' potential (2010) models exact exchange, and jumps when an electron is added. It runs self-consistently on the ground state's structure, in any antiferromagnetic order, without spin–orbit coupling. Against measured gaps (Tran and Blaha's list, 2017), at measured cells, ours err by 0.35 eV without bias for 29 common s–p semiconductors. They average 0.8 eV too high for 19 wide-gap insulators, and 0.9 too low for four copper(I) compounds. GPAW gives the levels and the discontinuity, and our own scripts find the band edges. Any check in JDFTx uses pseudopotentials from an atomic solver of our own, since it can't read GPAW's files."}, "structure": {"cell": {"a": 8.716, "b": 7.334, "c": 13.935, "beta": 128.48}, "sites": [["Rb", "2a", 0, 0.1412, 0.0004], ["Ba", "2a", 0.1829, 0.3402, 0.3788], ["Ba", "2a", 0.5922, 0.3707, 0.2904], ["P", "2a", 0.0921, 0.3933, 0.6082], ["P", "2a", 0.3924, 0.158, 0.985], ["P", "2a", 0.4161, 0.152, 0.7836], ["P", "2a", 0.7601, 0.3456, 0.6195], ["P", "2a", 0.8058, 0.0494, 0.1866], ["O", "2a", 0.1987, 0.455, 0.1986], ["O", "2a", 0.2353, 0.2242, 0.646], ["O", "2a", 0.2953, 0.013, 0.4789], ["O", "2a", 0.3289, 0.2117, 0.8533], ["O", "2a", 0.361, 0.3239, 0.0338], ["O", "2a", 0.4242, 0.049, 0.2773], ["O", "2a", 0.5777, 0.3591, 0.4899], ["O", "2a", 0.5896, 0.2674, 0.8291], ["O", "2a", 0.621, 0.1231, 0.0555], ["O", "2a", 0.7587, 0.1634, 0.6816], ["O", "2a", 0.8112, 0.1244, 0.2882], ["O", "2a", 0.8167, 0.4961, 0.7075], ["O", "2a", 0.9364, 0.2987, 0.616], ["O", "2a", 0.979, 0.0825, 0.1922], ["O", "2a", 0.9947, 0.435, 0.4769]], "relaxed_in": "r²SCAN", "starting_structure": "a measured one from the Crystallography Open Database"}, "values": {"band_gap_in_GLLB-SC_in_eV": 9.52, "excess_of_the_least_direct_gap_over_the_band_gap_in_GLLB-SC_in_eV": 0.03}, "notes_on_the_results": {"notes": ["Band gap in GLLB-SC, by GPAW, on the structure that r²SCAN gave: 9.52 eV, indirect, from the zone-boundary point k = (0.5, 0.5, 0) to Γ. The least direct gap is 9.55 eV, at Γ. Here k is in the reciprocal axes of the conventional cell.", "The Kohn–Sham levels lie 6.95 eV apart, and the derivative discontinuity raises the empty ones by 2.57 eV.", "Band gap in r²SCAN itself, by our DFT code in the ground state: 6.00 eV, indirect, from the zone-boundary point k = (0.5, 0.5, 0) to Γ."]}, "run_times": {"this_calculation": ["GPAW, GLLB-SC ground state and band-edge search (46 atoms, 18 k-points): 1.9 h on 16 vCPUs (Intel Xeon)."]}}